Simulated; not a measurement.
{"formula": "Ni6Cu2Al", "space_group": "P4_2/mnm", "property": "electric field gradients and quadrupole couplings", "method": {"name": "r²SCAN", "program": "our DFT code", "known_error": "In our tests on 74 crystals, none a known magnet or with a U, 83 quadrupole couplings lay typically 10% from the measured ones, but small ones can be far off, and in four salts with nearly degenerate d orbitals Fe's Mössbauer splittings were mostly 1.6 to 3 times too large."}, "notes": ["The gradients are for atoms at rest. Vzz is the tensor's principal value of largest size. A coupling is the size of eQVzz/h, for the isotope's tabulated quadrupole moment Q (Stone, IAEA, INDC(NDS)-0833, 2021). A site's number counts its element's sites in the structure's order.", "The gradients are those of the magnetic state, whose order, uneven filling of the orbitals or slight distortion can give a site a gradient or an asymmetry that the structure's symmetry forbids. Where it makes a site's atoms differ, the largest is given. An NQR line leaves out the hyperfine field of that order, which would split it."], "caution": "Some of these results are doubtful; see the notes after them.", "values": {"sites": {"Ni1": {"Vzz_1e21_V_per_m2": 0.54, "asymmetry": 0.48, "isotope": "61Ni", "quadrupole_coupling_size_MHz": 2.1, "highest_NQR_line_MHz": 1.09}, "Ni2": {"Vzz_1e21_V_per_m2": -0.88, "asymmetry": 0.07, "isotope": "61Ni", "quadrupole_coupling_size_MHz": 3.46, "highest_NQR_line_MHz": 1.73}, "Cu": {"Vzz_1e21_V_per_m2": -1.54, "asymmetry": 0.28, "Vzz_axis": "at right angles to c", "isotope": "63Cu", "quadrupole_coupling_size_MHz": 8.22, "highest_NQR_line_MHz": 4.16}, "Al": {"Vzz_1e21_V_per_m2": -0.61, "asymmetry": 0.26, "isotope": "27Al", "quadrupole_coupling_size_MHz": 2.17, "highest_NQR_line_MHz": 0.641}}}, "structure": {"cell": {"a": 7.433, "c": 3.545}, "sites": [["Ni", "4f", 0.3353, 0.3353, 0], ["Ni", "8i", 0.0029, 0.3364, 0], ["Cu", "4g", 0.3285, 0.6715, 0], ["Al", "2a", 0, 0, 0]], "relaxed_in": "r²SCAN", "starting_structure": "a calculated one from the Alexandria database"}, "ground_state": {"method": "r²SCAN", "program": "our DFT code", "energy_above_hull_meV_per_atom": 63, "magnetic_order": "ferromagnetic"}, "notes_on_the_results": {"notes": ["By Löwdin's projections, Cu's d orbitals hold 9.72 electrons, and dxy + dx²−y² − (dxz + dyz)/2 − dz² is −0.01, with z along the axis of Vzz. These counts move charge from anions to cations, so they compare only between sites with like neighbours, and to about 0.03 electron. A positive imbalance makes Vzz more positive, but uneven p orbitals, which aren't counted, often outweigh it.", "The gradient at Ni1 and Ni2 is less sure than the known error says. In our repeats of gradients over 0.3 × 10²¹ V/m² that passed our other checks, our DFT code's and VASP's sizes differed by over a quarter at 17 of 48 sites of Ni and 12 of 44 of Ir, against 4% of all others.", "At Ni1, Ni2 and Al, a coarser mesh of k-points may change the gradient by up to a quarter, or by 0.04 × 10²¹ V/m² where it is small.", "The remaining notes are on the crystal's structure and ground state.", "DFT often gives a metal weak moments that the real one lacks, so this one's may not be real."]}, "run_times": {"this_property": ["Our DFT code, r²SCAN single point with electric field gradients, 2 runs (18 atoms, spin-polarised): 74 s (448 k-points) and 3.0 min (980 k-points) on 16 vCPUs (Intel Xeon).", "Our DFT code, r²SCAN single point (18 atoms, 448 k-points, spin-polarised): 1.9 min on 16 vCPUs (Intel Xeon).", "Together these used 98 vCPU-minutes."]}}